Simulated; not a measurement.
{"material": "Ccce AuSn₄(010) on P-3m1 Ti₂O(10-10)", "family": "joints between two conductors", "design": {"substrate": "Ti2O", "film": "AuSn4", "fit": 1}, "method": "One abrupt interface between two stoichiometric slabs in vacuum, at 0 K, with the film strained to the substrate. Indices are on the axes of each space group's standard setting. Each crystal was relaxed beforehand in r²SCAN+rVV10 in VASP. The learned potential PET-MAD ranked its faces and endings, and with D3 chose the arrangement, and but for magnetic metals and some other magnets set the film's thinning and inner displacements and each slab's far face, which DFT holds as they are. r²SCAN+rVV10 in our DFT code (PAW, 480 eV, dipole correction) relaxed up to 6 Å on each side of the interface, and the same atoms of each slab alone, for up to three pairs of endings. The values are those of the pair with the highest work of separation less the cost of its two cuts, which is the potential's less what the bare slabs gain in DFT.", "check_against_measurements": {"summary": "The works were compared with published values for 30 pairs. The 6 pairs of solid elements, whose values rest on estimated surface energies, were 0.27 J/m² off (root mean square), but the 24 of a metal on a carbide, nitride or boride, mostly measured as liquid drops and then raised by 28% (the median by which the solid metals' calculated surface energies exceed their liquids' measured surface tensions), were 1.3 J/m² too high on average, and their differences hardly beat predicting none (1.15 against 1.26 J/m²). The work functions of 41 faces, nearly all of elements, were 0.31 eV off, and 0.11 eV too low on average. Works between other compounds, and the distance, are unchecked. About a fifth of the library was added after this comparison: most of its magnets, ordered alloys and semimetals, every crystal of over 24 atoms, and those with Pr, Nd or a noble gas.", "properties": {"work of separation": {"bar": "missed, with an error in a change of 1.18 J/m², against a bar of 0.45 and 1.44 for predicting no change", "least_change_taken_as_resolved": "1.45 J/m²"}, "contact potential": {"bar": "missed, with an error in a change of 0.41 eV, against a bar of 0.30 and 0.82 for predicting no change", "least_change_taken_as_resolved": "0.45 eV"}}}, "warnings": ["Nothing tests how far the two crystals would react in time, or whether this interface could be grown. Other faces, endings or oxygen contents can give very different values."], "substrate": {"formula": "Ti2O", "space_group": "P-3m1", "lattice_lengths_A": [2.948, 2.948, 4.814], "face": "(10-10)", "cells_in_the_ending": 1, "outer_planes_before_relaxing": "Ti, Ti at 0.9 Å, O at 1.7 Å, Ti at 2.6 Å", "on_the_relaxed_bare_face": "each element's outermost atom lies at a depth of 0.0 Å for Ti and 1.7 Å for O", "bare_work_function_eV": 3.76}, "film": {"formula": "AuSn4", "space_group": "Ccce", "lattice_lengths_A": [6.533, 11.803, 6.516], "face": "(010)", "cells_in_the_ending": 1, "outer_planes_before_relaxing": "Au, Sn₄ at 1.5 Å (the cut goes through a plane of Au₂, and leaves it partly filled, with Au)", "on_the_relaxed_bare_face": "each element's outermost atom lies at a depth of 0.0 Å for Au and 0.4 Å for Sn", "note": "The lattice lengths are the unstrained crystal's, and the bare levels the strained film's.", "bare_work_function_eV": 4.27}, "fit": "2 cells of AuSn₄(010) on 6 of Ti₂O(10-10), with [10-1] along [1-210], in 85.1 Å² and 130 atoms; the film is strained by +4.3% and −4.1% in the plane and +0.5% along its normal", "values": {"work_of_separation_J_per_m2": 3.04, "shortest_distance_across_A": 2.53, "contact_potential_eV": 0.5}, "standard_errors": {}, "definitions": {"work_of_separation_J_per_m2": "The energy to part the interface into two relaxed slabs, with the film still strained.", "shortest_distance_across_A": "The shortest distance between an atom of the substrate and one of the film.", "contact_potential_eV": "The film's work function less the substrate's, on the bare faces that join."}, "search": ["the learned potential PET-MAD, with D3's dispersion, relaxed 32 placings of 2 pairs of endings, and has a work of separation of 3.13 J/m² for this one", "Ti₂O ends, before relaxing and in one cell of its face, in Ti, Ti at 0.9 Å, O at 1.7 Å, Ti at 2.6 Å", "AuSn₄ ends, before relaxing and in one cell of its face, in Au, Sn₄ at 1.5 Å (the cut goes through a plane of Au₂, and leaves it partly filled, with Au)"], "other_endings": [], "bonding": "shortest distance across 2.53 Å (Au–Ti, the film's atom first); contacts within 1.17 times their covalent radii and 0.7 Å of both atoms' shortest: Au–Ti 10.6 per nm² at 2.53–3.16 Å, Sn–Ti 28.2 per nm² at 2.76–3.44 Å", "structure": {"cell_A": [[8.844, 0.0, 0.0], [0.0, 9.627, 0.0], [0.0, 0.0, 38.4]], "symbols": "O Ti Ti O Ti Ti O Ti Ti O Ti Ti O Ti Ti O Ti Ti O Ti Ti O Ti Ti O Ti Ti O Ti Ti O Ti Ti O Ti Ti O Ti Ti O Ti Ti O Ti Ti O Ti Ti O Ti Ti O Ti Ti O Ti Ti O Ti Ti O Ti Ti O Ti Ti O Ti Ti O Ti Ti O Ti Ti O Ti Ti O Ti Ti O Ti Ti O Ti Ti O Ti Ti Au Sn Sn Sn Sn Sn Sn Sn Sn Au Au Sn Sn Sn Sn Sn Sn Sn Sn Au Au Sn Sn Sn Sn Sn Sn Sn Sn Au Au Sn Sn Sn Sn Sn Sn Sn Sn Au", "substrate_atoms": 90, "positions_from_the_learned_potential_A": [[1.48, 9.54, 7.59], [2.95, 3.67, 8.25], [1.48, 1.33, 8.98], [2.95, 0.01, 9.92], [1.47, 3.52, 10.79], [0.0, 1.29, 11.6], [1.47, 0.0, 12.46], [2.95, 3.52, 13.31], [1.48, 1.28, 14.17], [2.95, 9.63, 15.03], [1.48, 3.52, 15.82], [8.84, 1.23, 16.72], [1.49, 9.61, 17.61], [2.94, 3.57, 18.53], [1.46, 1.26, 19.28], [1.48, 4.73, 7.59], [2.95, 8.49, 8.25], [1.48, 6.14, 8.98], [2.95, 4.83, 9.92], [1.47, 8.33, 10.79], [0.0, 6.1, 11.6], [1.47, 4.81, 12.46], [2.95, 8.33, 13.31], [1.48, 6.1, 14.16], [2.94, 4.81, 15.01], [1.48, 8.34, 15.85], [8.82, 6.08, 16.71], [1.49, 4.78, 17.56], [2.99, 8.35, 18.38], [1.34, 5.99, 19.22], [4.42, 9.54, 7.59], [5.9, 3.67, 8.25], [4.43, 1.33, 8.98], [5.9, 0.01, 9.92], [4.42, 3.52, 10.79], [2.95, 1.29, 11.6], [4.42, 0.0, 12.46], [5.9, 3.52, 13.31], [4.42, 1.28, 14.17], [5.89, 9.61, 15.0], [4.41, 3.52, 15.81], [2.96, 1.29, 16.77], [4.45, 9.61, 17.58], [5.9, 3.5, 18.12], [4.51, 1.22, 19.26], [4.42, 4.73, 7.59], [5.9, 8.49, 8.25], [4.43, 6.14, 8.98], [5.9, 4.83, 9.92], [4.42, 8.33, 10.79], [2.95, 6.1, 11.6], [4.42, 4.81, 12.46], [5.9, 8.33, 13.31], [4.42, 6.1, 14.17], [5.89, 4.81, 14.99], [4.43, 8.34, 15.85], [2.94, 6.09, 16.74], [4.39, 4.78, 17.56], [5.92, 8.33, 18.45], [4.41, 5.98, 19.29], [7.37, 9.54, 7.59], [0.0, 3.67, 8.25], [7.38, 1.33, 8.98], [0.0, 0.01, 9.92], [7.37, 3.52, 10.79], [5.9, 1.29, 11.6], [7.37, 0.0, 12.46], [8.84, 3.52, 13.31], [7.38, 1.27, 14.15], [0.01, 9.6, 14.99], [7.37, 3.51, 15.75], [5.93, 1.23, 16.7], [7.38, 9.6, 17.62], [0.01, 3.49, 18.2], [7.43, 1.24, 19.32], [7.37, 4.73, 7.59], [0.0, 8.49, 8.25], [7.38, 6.14, 8.98], [0.0, 4.83, 9.92], [7.37, 8.33, 10.79], [5.9, 6.1, 11.6], [7.37, 4.81, 12.46], [8.84, 8.33, 13.31], [7.37, 6.1, 14.16], [0.01, 4.81, 14.99], [7.37, 8.34, 15.84], [5.88, 6.09, 16.73], [7.36, 4.76, 17.49], [8.82, 8.33, 18.36], [7.3, 5.82, 19.27], [1.36, 3.24, 30.81], [1.33, 5.86, 30.3], [1.41, 0.62, 30.3], [8.36, 8.09, 30.3], [3.21, 8.02, 30.29], [1.35, 4.82, 27.52], [1.37, 1.68, 27.53], [8.7, 8.06, 27.38], [2.88, 8.08, 27.37], [3.58, 0.85, 25.87], [8.0, 0.85, 25.93], [7.33, 8.02, 24.23], [4.24, 8.09, 24.17], [1.46, 6.38, 24.16], [1.31, 9.53, 24.37], [7.71, 8.03, 20.98], [4.22, 8.48, 21.0], [2.68, 5.34, 21.59], [0.33, 1.01, 21.87], [1.56, 8.27, 20.73], [5.79, 8.06, 30.81], [5.75, 1.05, 30.3], [5.83, 5.43, 30.3], [3.94, 3.28, 30.3], [7.64, 3.21, 30.29], [5.78, 0.01, 27.52], [5.79, 6.49, 27.53], [4.27, 3.25, 27.38], [7.3, 3.26, 27.37], [8.0, 5.66, 25.87], [3.58, 5.66, 25.93], [2.82, 3.19, 24.25], [8.67, 3.34, 24.01], [5.83, 1.74, 24.53], [5.76, 4.75, 24.47], [3.08, 2.36, 21.42], [8.78, 3.91, 20.92], [6.02, 1.02, 21.81], [5.76, 5.96, 21.88], [5.61, 3.53, 20.62]], "relaxed_positions_A": [[1.48, 9.54, 7.59], [2.95, 3.67, 8.25], [1.48, 1.33, 8.98], [2.95, 0.01, 9.92], [1.47, 3.52, 10.79], [0.0, 1.29, 11.6], [1.47, 0.0, 12.46], [2.95, 3.52, 13.31], [1.48, 1.29, 14.18], [2.95, 9.63, 15.03], [1.47, 3.51, 15.81], [8.85, 1.24, 16.76], [1.49, 9.6, 17.6], [2.92, 3.51, 18.42], [1.45, 1.22, 19.31], [1.48, 4.73, 7.59], [2.95, 8.49, 8.25], [1.48, 6.14, 8.98], [2.95, 4.83, 9.92], [1.47, 8.33, 10.79], [0.0, 6.1, 11.6], [1.47, 4.81, 12.46], [2.95, 8.33, 13.31], [1.47, 6.11, 14.17], [2.94, 4.82, 15.01], [1.48, 8.33, 15.85], [8.81, 6.08, 16.74], [1.46, 4.76, 17.53], [3.0, 8.35, 18.37], [1.4, 5.93, 19.23], [4.42, 9.54, 7.59], [5.9, 3.67, 8.25], [4.43, 1.33, 8.98], [5.9, 0.01, 9.92], [4.42, 3.52, 10.79], [2.95, 1.29, 11.6], [4.42, 0.0, 12.46], [5.9, 3.52, 13.31], [4.43, 1.29, 14.18], [5.9, 9.62, 15.01], [4.41, 3.52, 15.8], [2.96, 1.28, 16.78], [4.46, 9.61, 17.57], [5.87, 3.5, 18.17], [4.55, 1.27, 19.25], [4.42, 4.73, 7.59], [5.9, 8.49, 8.25], [4.43, 6.14, 8.98], [5.9, 4.83, 9.92], [4.42, 8.33, 10.79], [2.95, 6.1, 11.6], [4.42, 4.81, 12.46], [5.9, 8.33, 13.31], [4.42, 6.11, 14.18], [5.88, 4.83, 15.0], [4.43, 8.34, 15.84], [2.94, 6.09, 16.77], [4.37, 4.77, 17.57], [5.91, 8.33, 18.43], [4.38, 5.91, 19.34], [7.37, 9.54, 7.59], [0.0, 3.67, 8.25], [7.38, 1.33, 8.98], [0.0, 0.01, 9.92], [7.37, 3.52, 10.79], [5.9, 1.29, 11.6], [7.37, 0.0, 12.46], [8.84, 3.52, 13.31], [7.38, 1.28, 14.16], [0.01, 9.62, 15.01], [7.37, 3.51, 15.76], [5.94, 1.24, 16.74], [7.38, 9.59, 17.59], [-0.01, 3.48, 18.22], [7.44, 1.15, 19.35], [7.37, 4.73, 7.59], [0.0, 8.49, 8.25], [7.38, 6.14, 8.98], [0.0, 4.83, 9.92], [7.37, 8.33, 10.79], [5.9, 6.1, 11.6], [7.37, 4.81, 12.46], [8.84, 8.33, 13.31], [7.36, 6.11, 14.17], [0.0, 4.82, 15.0], [7.37, 8.33, 15.84], [5.87, 6.08, 16.77], [7.36, 4.76, 17.51], [8.83, 8.33, 18.37], [7.27, 5.8, 19.3], [1.35, 3.2, 31.02], [1.31, 5.82, 30.5], [1.39, 0.58, 30.5], [8.35, 8.05, 30.51], [3.2, 7.98, 30.49], [1.34, 4.78, 27.73], [1.36, 1.64, 27.73], [8.68, 8.02, 27.59], [2.86, 8.04, 27.58], [3.56, 0.81, 26.07], [7.99, 0.81, 26.13], [7.4, 7.97, 24.37], [4.17, 8.03, 24.31], [1.44, 6.43, 24.43], [1.32, 9.57, 24.55], [7.66, 8.06, 20.98], [4.17, 8.56, 20.96], [2.51, 5.6, 21.82], [0.54, 0.98, 21.96], [1.52, 8.24, 20.69], [5.77, 8.02, 31.02], [5.74, 1.01, 30.5], [5.82, 5.4, 30.5], [3.93, 3.24, 30.51], [7.62, 3.17, 30.49], [5.76, -0.03, 27.73], [5.78, 6.46, 27.73], [4.26, 3.21, 27.59], [7.29, 3.23, 27.58], [7.99, 5.62, 26.07], [3.56, 5.62, 26.13], [2.85, 3.24, 24.33], [8.62, 3.22, 24.14], [5.81, 1.69, 24.65], [5.79, 4.73, 24.59], [3.16, 2.66, 21.33], [8.86, 3.85, 20.96], [6.06, 0.96, 21.9], [5.67, 5.97, 21.95], [5.91, 3.5, 20.71]], "largest_force_eV_per_A": 0.067}, "run_times": ["structure search with the learned potential PET-MAD and D3 (130 atoms): 261 s on 16 vCPUs (AMD EPYC).", "r²SCAN+rVV10 relaxation of a slab in our DFT code, 3 runs (40 to 130 atoms): 136 to 245 s each on 16 vCPUs (AMD EPYC, Intel Xeon).", "r²SCAN+rVV10 single point of a slab in our DFT code, 3 runs (40 to 130 atoms): 38 to 430 s each on 16 vCPUs (AMD EPYC)."]}